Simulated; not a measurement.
{"formula": "ErCo6Ge6", "space_group": "P6/mmm", "property": "phonon-limited electrical resistivity", "method": {"name": "An attempt at harmonic phonons and their coupling to the electrons by linear response in r²SCAN, without spin–orbit coupling", "program": "our DFT code", "known_error": "In our tests, several metals that have been made had an imaginary phonon in PBEsol, and of the 48 that didn't, three had one in r²SCAN."}, "notes": ["The run wasn't on the structure given, but on the one to which it relaxes again in r²SCAN without moments.", "The remaining notes are on the crystal's structure and ground state.", "Er is calculated as trivalent, with its 4f electrons held in the core, so their moment and levels are left out. Its PAW file is pslibrary's, regenerated with an added f projector that was set by agreement with VASP.", "r²SCAN puts the magnetic metals Cr, Fe and Co too low in energy beside many of their compounds, so one that has been made can seem unstable, most of all where that element is among its competing phases.", "r²SCAN can give a metal moments that are too large, or that the real one lacks, and can choose the wrong order."], "values": {"resistivity_300K_microohm_cm": null}, "structure": {"cell": {"a": 5.055, "c": 7.765}, "sites": [["Er", "1a", 0, 0, 0], ["Co", "6i", 0.5, 0, 0.2507], ["Ge", "2c", "1/3", "2/3", 0], ["Ge", "2d", "1/3", "2/3", 0.5], ["Ge", "2e", 0, 0, 0.3447]], "relaxed_in": "r²SCAN", "starting_structure": "a calculated one from the Materials Project"}, "ground_state": {"method": "r²SCAN", "program": "our DFT code", "energy_above_hull_meV_per_atom": 67, "magnetic_order_without_4f_moments": "antiferromagnetic"}, "notes_on_the_results": {"notes": ["No value is given. The ground state has moments, which a run in PBEsol didn't keep, and this calculation is of the crystal without them.", "In r²SCAN it has an imaginary harmonic phonon, of 13.9i meV at Γ. The crystal may distort, or be held by its atoms' own motion, or the functional may be wrong. In that phonon, Co has 100% of the atoms' mean square displacement. That displacement is 100% in the plane of a and b. Of the mean square motion between Co and its nearest neighbours (Ge and Co), 10% is along the bonds and the rest across them."]}, "run_times": {"this_property": ["Our DFT code, r²SCAN single point, 2 runs (13 atoms): 17 s (700 k-points) and 20 s (75 k-points) on 4 vCPUs.", "Our DFT code, r²SCAN relaxation (13 atoms, 320 k-points, 6 steps): 16 s on 16 vCPUs (Intel Xeon).", "Our DFT code, r²SCAN DFPT electron–phonon coupling with its ground state, Boltzmann resistivity and Eliashberg equations, stopped early after an imaginary phonon (13 atoms, 144 k-points, 18-point q-mesh): 3.6 min on 60 vCPUs (Intel Xeon).", "Together these used 3.7 vCPU-hours."]}}